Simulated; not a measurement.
{"formula": "Ca2Pd21Si6", "space_group": "Fm-3m", "property": "relaxed structure and formation energy", "method": {"name": "r²SCAN", "program": "dft", "known_error": "On alloys and other crystals with few anions or none in our tests, it missed measured formation enthalpies by 0.05 eV per atom and volumes by 1.5% on average. Its competing phases and elements may have used any of our builds. Put on one zero, their energies agreed within 0.13 meV per atom in nine of ten, but about one magnetic run in fifty ended in another state."}, "notes": ["A learned potential took the relaxation's first steps, and DFT finished it. No distortion of lower symmetry was looked for, except any that an order of spins or orbitals brings, so the crystal may be unstable against one.", "The hull is built from a list of measured and predicted phases of these elements, in the same method. Most of those were relaxed by a learned potential and then loosely by DFT, which in a few left the potential's cell as it was.", "In our tests the cohesive energies of 22 transition metals missed by 0.4 eV per atom on average, and a compound carries its elements' errors in proportion.", "The states at the Fermi level are averaged over about 0.1 eV.", "A label such as Pd1 counts that element's sites, in the structure's order.", "The formation energy is relative to fcc Ca, fcc Pd (ferromagnetic in r²SCAN, unlike the real metal; the moments lower that metal by about 10 meV per Pd atom) and diamond Si.", "Our list of phases has no other structure of this formula, so none was compared."], "values": {"formation_energy_eV_per_atom": -0.672, "energy_above_hull_meV_per_atom": 0, "cohesive_energy_eV_per_atom": 4.75, "band_gap_eV": 0.0, "states_at_fermi_level_per_eV_per_atom": 0.28, "unenhanced_sommerfeld_coefficient_mJ_per_K2_per_mol_of_atoms": 0.67, "density_g_per_cm3": 9.19, "volume_Å3_per_atom": 15.47, "magnetic_order": "none", "dimensions_of_bonding": 3, "is_polar": false, "nearest_neighbours_Å": {"Pd–Si": 2.38, "Pd–Pd": 2.69, "Ca–Pd": 2.83}, "neighbours": {"Ca": "16 Pd (4 at 2.83 and 12 at 3.32 Å)", "Pd1": "12 Pd at 2.95 Å and 6 Si at 3.24 Å", "Pd2": "3 Si at 2.45 Å, 9 Pd (3 at 2.81 and 6 at 3.02 Å) and 1 Ca at 2.83 Å", "Pd3": "2 Si at 2.38 Å (148° apart), 10 Pd (1 at 2.69, 5 at 2.95 and 4 at 3.02 Å) and 2 Ca at 3.32 Å", "Si": "9 Pd (4 at 2.38, 4 at 2.45 and 1 at 3.24 Å)"}, "lowest_mixture_of_other_formulas": [{"formula": "Ca3Pd20Si6", "space_group": "Fm-3m", "share_of_atoms": 0.552, "formation_energy_eV_per_atom": -0.747, "structure_is_from": "Alexandria"}, {"formula": "Pd3Si", "space_group": "Pnma", "share_of_atoms": 0.347, "formation_energy_eV_per_atom": -0.608, "structure_is_from": "the Materials Project"}, {"formula": "Ca2Pd14Si", "space_group": "P4/nmm", "share_of_atoms": 0.101, "formation_energy_eV_per_atom": -0.448, "structure_is_by_analogy": true}], "energy_above_that_mixture_meV_per_atom": -3}, "structure": {"cell": {"a": 12.152}, "sites": [["Ca", "8c", 0.25, 0.25, 0.25], ["Pd", "4a", 0, 0, 0], ["Pd", "32f", 0.3845, 0.3845, 0.3845], ["Pd", "48h", 0, 0.1716, 0.1716], ["Si", "24e", 0.2667, 0, 0]], "relaxed_in": "r²SCAN", "before_relaxation": {"source": "a calculated one from the Alexandria database", "space_group": "Fm-3m", "cell": {"a": 12.258}, "sites": [["Ca", "8c", 0.25, 0.25, 0.25], ["Pd", "4a", 0, 0, 0], ["Pd", "32f", 0.3844, 0.3844, 0.3844], ["Pd", "48h", 0, 0.1714, 0.1714], ["Si", "24e", 0.2669, 0, 0]]}}, "notes_on_the_results": {"notes": ["The relaxed crystal is itself among the listed phases, one from Alexandria.", "No lower state came from starting with parallel spins."]}, "run_times": {"relaxation_and_ground_state": ["The learned potential PET-MAD, first guess at the structure, which DFT may not use (29 atoms): 14 s on 4 vCPUs (AMD EPYC).", "r²SCAN single point, 4 runs (29 atoms): from 25 s (4×4×4 k-mesh, light settings) to 63 s (4×4×4 k-mesh, spin-polarised, light settings) on 4 vCPUs (Intel Xeon), summing to 2.9 min.", "r²SCAN single point (29 atoms, 6×6×6 k-mesh): 13 s on 16 vCPUs (Intel Xeon).", "r²SCAN relaxation (29 atoms, 5×5×5 k-mesh, 4 steps): 19 s on 16 vCPUs (Intel Xeon).", "r²SCAN single point with band energies (29 atoms, 5×5×5 k-mesh, bands at 29 k-points): 40 s on 16 vCPUs (Intel Xeon).", "Together these used 32 vCPU-minutes."]}}